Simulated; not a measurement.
{"fragment": "SiH3Cl", "formula": "SiH3Cl", "face": "Ni(111)", "about": "Part of a network of reactions for the thermal atomic layer deposition of Ni on itself. The slab was cut from the crystal at rev-vdW-DF2's lattice (a = 3.497 Å), and is 6.1 Å thick, with its lowest 50% of atoms held. It's a magnet in rev-vdW-DF2, with up to 0.7 μB on an atom, and the learned potentials that proposed its structures take no spin. In rev-vdW-DF2's tests of this slab with Cl, CO and an adatom, a finer k-mesh than the energies' moved an energy of adsorption by up to 0.01 eV (0.8%), a wider cell (where the site was the same) by 0.007 eV (0.4%), and more held layers by 0.01 eV (0.6%), where the percentages are of those energies' mean size. r²SCAN+rVV10 makes the clean slab a stronger magnet than rev-vdW-DF2 does (0.81 μB an atom against 0.65), and can stand apart on it: counted from CH₄ and H₂, it puts a C atom 0.48 eV higher, against at most 0.13 on the pure metals without spin.", "method": "Plane-wave PAW DFT. rev-vdW-DF2 made the structures and vibrations, from starts that learned potentials proposed, and r²SCAN+rVV10, optB88-vdW and RPBE are single points on those structures. optB88-vdW is close kin to rev-vdW-DF2, so their agreement shows little, and RPBE has no dispersion, so it binds large fragments too weakly. A star marks what is adsorbed. Each fragment is alone in its cell on a clean face, where a film that grows is crowded and rough. Energies are electronic, with no zero-point energy unless they say so. The slab is Ni64, with its lowest 32 atoms held, in a cell of 0.85 nm² by 25 Å, with a dipole correction. Its k-mesh is 2×2 shifted for structures and 3×3 shifted for energies, which are extrapolated from a Gaussian smearing of 0.2 eV. Each energy had a search for lower electronic states. rev-vdW-DF2's also tested for a magnet, and the other methods have spin only where it found one. Free molecules and solids were relaxed in rev-vdW-DF2 too, in cells and meshes of their own, and each method has one cutoff for them and the slab. Atoms count as bonded within 1.22 times the sum of their covalent radii plus 0.1 Å, and hollows of different stacking aren't told apart. Wavenumbers are with the slab held still, so by the reduced mass the stretch of a bond to one of its atoms is too low, by up to about half where that atom is much the lighter.", "search": "The learned potential PET-MAD relaxed 40 starts, which were made by bringing the free molecule down onto the face, so a form that lies behind a barrier isn't among them. Another learned potential relaxed 96 more starts. DFT relaxed 4 of the proposed structures.", "known_errors": ["Against 9 binding energies of H, O and small molecules on Ru, Rh and Ir, derived from measurements, the mean absolute error was 0.33 eV (29% of the mean size) in rev-vdW-DF2, 0.49 (43%) in r²SCAN+rVV10, 0.33 (29%) in optB88-vdW and 0.29 (25%) in RPBE. In rev-vdW-DF2, all of them were too strong. RPBE's error is mostly that of NH₃ and two alkanes, which it binds too weakly or not at all. In rev-vdW-DF2, 7 differences between them of over 0.2 eV (0.61 on average) were 25% off, and 100% had the right sign. So rev-vdW-DF2 missed our pass mark (0.2 eV and 25%, with differences under 50% off and 85% right in sign). Trends between faces are barely tested. No measured case had a halogen, a precursor or a large ligand, or was on Mo or a compound.", "A random 75 early fragments were searched again, about three times as hard and from another seed. In rev-vdW-DF2 that found a state over 0.1 eV lower (3% of a mean formation energy) in 6 of them, by at most 0.8 eV. The larger ones among them had had about 50 to 65 starts on PET-MAD, where later ones have 112."], "first_starts_that_became_something_else_on_PET-MAD": {"SiH* + Cl* + 2 H*": 17, "SiHCl* + 2 H*": 12, "SiH2* + Cl* + H*": 4, "SiCl* + 3 H*": 4, "others": 3}, "outcome": "No minimum was found in which it stays whole. In rev-vdW-DF2 the lowest of its starts relaxed to SiCl* + 3 H*.", "run_times": ["a search for a fragment's poses with the learned potential PET-MAD (69 atoms): 186 s on 16 vCPUs (Intel Xeon).", "relaxations with a learned potential, and not DFT (69 atoms): 15 s on one shared H100.", "rev-vdW-DF2 relaxation of a slab, 5 runs (64 to 69 atoms): 78 to 1,882 s each on 16 vCPUs (AMD EPYC, Intel Xeon).", "rev-vdW-DF2 single point on a slab, with a search for lower electronic states, 2 runs (64 atoms): 123 to 237 s each on 16 vCPUs (AMD EPYC).", "r²SCAN+rVV10 single point on a slab, with a search for lower electronic states (64 atoms): 859 s on 16 vCPUs (AMD EPYC).", "optB88-vdW single point on a slab, with a search for lower electronic states (64 atoms): 463 s on 16 vCPUs (Intel Xeon).", "RPBE single point on a slab, with a search for lower electronic states (64 atoms): 187 s on 16 vCPUs (Intel Xeon)."]}